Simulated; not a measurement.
{"film": "amorphous In–Ga–Zn oxide (In:Ga:Zn = 2:3:1)", "defect": "an oxygen vacancy", "method": "Plane-wave PAW DFT in VASP 6.6.1, with the potentials In_d, Ga_d_GW, Zn, O and H, at 450 eV, in a periodic amorphous cell of about 72 metal atoms, made self-consistent at the one k-point (¼, ¼, ¼). Each run begins with a rough one in PBEsol, which in a charged cell gives a BRMIX warning, as it starts from neutral atoms. Every run is a single point at a structure that r²SCAN relaxed in our DFT code, in a cell that a learned potential had quenched. A defect's structure is a minimum from a search about one site. It needn't be the lowest there, nor its charge the stable one. The cell has one defect for about 100 O, and a uniform background cancels any charge. Its O are matched to the perfect film's by the least movement, which also names any vacant site, and a distance from the defect is from the nearest of that site and its H. r²SCAN and LAK are meta-GGAs, and HSE06 is a screened hybrid. A quadrupole coupling, as NMR sees it, is C_Q = eQV_zz/h, where V_zz is the largest principal value in size of the electric field gradient at the nucleus, with the atoms at rest and no spin. η is that tensor's asymmetry, from 0 to 1, and near 1 the sign of C_Q means little. Q is 2.85783 for ²H, −25.58 for ¹⁷O, 772 for ¹¹⁵In, 107 for ⁷¹Ga and 122 for ⁶⁷Zn, in mb (Pyykkö, Mol. Phys. 116, 1328, 2018), the last good to 8%. The cores are frozen, so their polarisation is left out. The atoms described are any H, any hydroxyl's O, the nearest metal to any H on metal and, where electrons are trapped, the nearby metal or pair of metals whose spheres gain most s electrons in r²SCAN. Beside an H, those must also match the metals that hold the electrons in our DFT code. If that leaves no O or no metal, the most changed one is added, which is that within 4 Å whose 1s level the defect moves most, up or down. In, Ga and Zn count as bonded to O within 2.65, 2.35 and 2.5 Å, and to H within 2.45, 2.2 and 2.25, and H to O within 1.3.", "film's_making": "The film is modelled by 8 cubic, periodic and stoichiometric cells of 174 atoms, with no surface and no hydrogen of their own. A learned potential cooled each from a melt, at 10 K/ps from 1,900 to 700 K, at no pressure. r²SCAN relaxed the cells to zero pressure, though a cube keeps a shear stress of about 1 GPa, and aged them: it put a vacancy (neutral, and +2) or a proton at each O, or a hydride beside each metal atom, relaxed, undid that and relaxed again, and kept any form that was over 0.04 eV lower with no O–O or metal–metal bond. A wider search can still find lower ones. A sputtered or ALD film isn't made so, and its structure may differ.", "known_errors": "Against PySCF's r²SCAN with all electrons in 11 small molecules, the gradients at In, Ga and Zn were on average 10 to 12% too small with the usual potentials, and 2 to 4% with semicore ones, which free the next s and p shells. With either they were about 4% too small at O, and 3% too large at H. In four cells of amorphous InGaZnO₄, semicore potentials raised In's by 10%, Ga's by 9% and Zn's by 4%. No value here is corrected for that. In five defects' cells with the usual potentials, a cutoff of 600 eV or four k-points moved an element's in r²SCAN by under 1% on average. No larger cell was tried, and no second code has repeated a film.", "lab_check": "Against seven measured couplings of Zn, Ga and O in crystalline oxides and hydroxides, r²SCAN's median miss was 20%, which misses our bar of 15%, LAK's 20% and HSE06's 18%. r²SCAN's were 20 to 26% too small at three Ga, 43% at the one Zn, and up to 17% too large at three O. With semicore potentials, which we tried afterwards, its median miss was 18%. We found none at In or H, or in a film.", "series": "Quadrupole couplings: oxygen vacancies in amorphous In–Ga–Zn oxide (In:Ga:Zn = 2:3:1)", "cell": {"name": "cell 2, site 158", "atoms_with_no_defect": "In24 Ga36 Zn12 O102", "side_Å": 12.98, "film's_density_g/cm³": 5.81}, "charge": "0", "metals_about_the_vacant_site_in_the_perfect_film": "In2Ga", "atoms_within_4_Å_of_the_defect_or_described_below,_by_their_numbers_in_this_cell,_xyz_in_Å": "the vacant site: 0.00 0.00 0.00; In 23: -1.13 -1.40 1.27; In 1: 2.28 0.45 -0.16; O 97: -1.86 0.67 1.48; O 127: 1.54 -0.82 -1.77; O 150: -1.66 1.52 -1.26; O 78: 2.18 -0.31 1.76; Ga 43: -1.86 2.20 0.47; In 4: -2.54 -0.36 -1.47; O 151: -0.56 -3.18 -0.11; O 133: -0.42 3.22 0.89; O 144: -2.86 -1.79 -0.06; Zn 65: -0.38 -2.62 -2.10; O 146: 2.14 -2.85 0.40; O 72: 2.81 2.04 -1.31; O 87: -1.75 -1.51 -2.98; Ga 30: 2.55 -2.47 -1.36; Ga 24: -1.14 2.57 -2.68; O 131: 1.13 2.08 3.18; O 160: 3.80 -1.13 -0.43", "about_this_form": ["In r²SCAN this form's highest filled level lies over the conduction edge or within 0.3 eV of it, so in a larger cell the band may take its electrons."], "nuclei": [{"nucleus": "¹⁷O of atom 78", "is": "the most changed O within 4 Å", "neighbours_(and_how_many_O_each_metal_has)": "Ga at 1.94 Å (6 O), Ga at 1.97 Å (5 O), In at 2.06 Å (5 O)", "from_the_defect_Å": 2.81, "in_the_perfect_film": "Ga at 1.90 Å (6 O), Ga at 1.93 Å (5 O), In at 2.10 Å (6 O)", "moved_from_there_Å": 0.11, "in_the_perfect_film_in_r²SCAN": {"C_Q_MHz": 3.81, "η": 0.59}, "C_Q_MHz": {"r²SCAN": 4.3, "LAK": 4.05, "HSE06": 4.49}, "η": {"r²SCAN": 0.31, "LAK": 0.29, "HSE06": 0.31}}, {"nucleus": "¹¹⁵In of atom 23", "is": "a metal with a share of the trapped electrons", "neighbours": "O at 2.19, 2.21, 2.22 and 2.33 Å; nearest metal In at 3.25 Å", "from_the_defect_Å": 2.2, "in_the_perfect_film": "O at 2.13, 2.14, 2.14, 2.14 and 2.19 Å; nearest metal Ga at 3.08 Å", "moved_from_there_Å": 0.17, "s_electrons_gained_in_r²SCAN": 0.2, "in_the_perfect_film_in_r²SCAN": {"C_Q_MHz": 198, "η": 0.42}, "C_Q_MHz": {"r²SCAN": 98, "LAK": 102, "HSE06": 105}, "η": {"r²SCAN": 0.41, "LAK": 0.57, "HSE06": 0.43}}], "other_atoms_within_4_Å": {"columns": "the atom (and its neighbours), its distance from the defect in Å, C_Q in MHz in the perfect film in r²SCAN, the same here in r²SCAN, LAK and HSE06, and η here in r²SCAN", "rows": ["In 1 (5 O, was 6 O) 2.33 225 365 356 387 0.95", "O 97 (InGa2) 2.48 5.55 6.03 5.62 6.24 0.29", "O 127 (InGa2, was InGa2Zn) 2.48 -2.41 3.22 3.09 3.30 0.46", "O 150 (InGa2) 2.58 5.63 5.64 5.23 5.88 0.19", "Ga 43 (4 O) 2.92 -23.1 -21.4 -21.4 -22.3 0.66", "In 4 (4 O) 2.96 -191 -197 -193 -208 0.56", "O 151 (In2GaZn) 3.24 2.45 -2.97 -2.86 -3.25 0.39", "O 133 (InGa2) 3.36 -4.63 -5.24 -4.99 -5.37 0.92", "O 144 (In3) 3.38 -4.09 -4.22 -3.94 -4.47 0.95", "Zn 65 (4 O, was 5 O) 3.38 -22.8 -21.5 -21.7 -22.0 0.57", "O 146 (Ga3) 3.59 5.23 5.43 5.12 5.68 0.32", "O 72 (In2Ga) 3.71 4.22 4.09 3.64 4.36 0.89", "O 87 (InGaZn) 3.77 6.51 6.19 5.77 6.37 0.48", "Ga 30 (5 O) 3.81 15.3 13.5 13.6 14.0 0.41", "Ga 24 (4 O) 3.88 -7.4 -7.4 -7.3 -7.6 0.89", "O 131 (Ga2Zn) 3.96 5.97 6.21 5.86 6.40 0.29", "O 160 (In2Ga2) 3.99 2.04 2.53 2.43 2.55 0.75"]}, "run_times": ["r²SCAN ground state, with core levels and field gradients, in VASP, 2 runs (173 to 174 atoms): 428 to 697 s each on 16 vCPUs (AMD EPYC).", "LAK ground state, with core levels and field gradients, in VASP (173 atoms): 995 s on 16 vCPUs (AMD EPYC).", "HSE06 ground state, with core levels and field gradients, in VASP (173 atoms): 4,255 s on 16 vCPUs (AMD EPYC)."]}